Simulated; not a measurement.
{"formula": "PuHS", "space_group": "P-6m2", "property": "relaxed structure and formation energy", "method": {"name": "r²SCAN", "program": "dft", "known_error": "On compounds of Pa to Cm in our tests, with or without rVV10, it missed over 50 measured formation enthalpies by 0.07 to 0.08 eV per atom and 147 volumes by 2.2% on average."}, "notes": ["A learned potential took the relaxation's first steps, and DFT finished it. No distortion of lower symmetry was looked for, except any that an order of spins or orbitals brings, so the crystal may be unstable against one.", "The hull is built from a list of measured and predicted phases of these elements, in the same method. Most of those were relaxed by a learned potential and then loosely by DFT, which in a few left the potential's cell as it was.", "In our tests the cohesive energies of Th to Cm missed by up to 1 eV per atom.", "The density takes Pu's mass number as 244.", "The formation energy leaves out zero-point energy, which matters with so much hydrogen.", "A partly filled 5f shell has several states in r²SCAN, and a calculation can end in one that is up to 0.1 eV per atom above the lowest, with another gap and another ranking of the magnetic orders. In our tests, r²SCAN's volumes for metals with moments on plutonium ran from 6% too small to 10% too large.", "The moments on plutonium are the spins alone, without the orbital moment, which opposes the spin and is usually as large or larger. The real moments on plutonium, and their order, may be quite different, and in many such metals they vanish. With five 5f electrons plutonium's real moment is about 1 μB at most, and with six it is zero, so a larger spin here doesn't mean a larger real moment.", "Plutonium has no stable isotope, so this crystal is radioactive.", "r²SCAN can give a metal moments that are too large, or that the real one lacks, and can choose the wrong order."], "caution": "Some of these results are doubtful; see the notes after them.", "values": {"formation_energy_eV_per_atom": -1.55, "energy_above_hull_meV_per_atom": 14, "cohesive_energy_eV_per_atom": 4.39, "band_gap_eV": 0.0, "states_at_fermi_level_per_eV_per_atom": 0.17, "unenhanced_sommerfeld_coefficient_mJ_per_K2_per_mol_of_atoms": 0.41, "density_g_per_cm3": 9.47, "volume_Å3_per_atom": 16.2, "magnetic_order": "ferromagnetic", "kind_of_order_is_decided_in_this_method": false, "net_moment_μB_per_formula_unit": 5.0, "formation_energy_with_spin_orbit_eV_per_atom": -1.542, "band_gap_with_spin_orbit_eV": 0.0, "states_at_fermi_level_with_spin_orbit_per_eV_per_atom": null, "dimensions_of_bonding": 3, "is_polar": false, "nearest_neighbours_Å": {"Pu–H": 2.22, "Pu–S": 2.92}, "neighbours": {"Pu": "3 H at 2.22 Å and 6 S at 2.92 Å", "H": "3 Pu at 2.22 Å", "S": "6 Pu at 2.92 Å"}, "shortest_distances_of_other_pairs_Å": {"Pu–Pu": 3.81}, "lowest_mixture_of_other_formulas": [{"formula": "Pu3S4", "space_group": "I-43d", "share_of_atoms": 0.467, "formation_energy_eV_per_atom": -2.21, "structure_is_by_analogy": true}, {"formula": "Pu2H4S", "space_group": "R-3m", "share_of_atoms": 0.467, "formation_energy_eV_per_atom": -1.019, "structure_is_from": "Alexandria"}, {"formula": "H2", "share_of_atoms": 0.067}], "energy_above_that_mixture_meV_per_atom": -44}, "structure": {"cell": {"a": 3.838, "c": 3.81}, "sites": [["Pu", "1a", 0, 0, 0], ["H", "1c", "1/3", "2/3", 0], ["S", "1f", "2/3", "1/3", 0.5]], "relaxed_in": "r²SCAN", "before_relaxation": {"source": "a calculated one from the Alexandria database", "left_out_as_compressed": true, "compared_with": "the relaxed cell, which is over 3% larger"}}, "notes_on_the_results": {"notes": ["The values with spin–orbit coupling rest on a further run, with no atom moved and the spins started along c. All the others leave it out. With Pa to Cm we haven't tested the coupling's effect on the formation energy against measurement, and it can differ much between functionals and between programs. The states vary steeply with energy near the Fermi level, so their average can be far from the density at that level itself.", "The states at the Fermi level are averaged over about 0.1 eV. Its bands overlap so little that this average may be what gives it most of them, so they and the Sommerfeld coefficient are only rough.", "Through its 3 H and 6 S, Pu shares faces with 8 Pu, and corners with 12 Pu.", "The formation energy is relative to distorted δ-Pu (not its usual form, antiferromagnetic in r²SCAN, unlike the real metal), H₂ molecules and orthorhombic S₈.", "The crystal lies 14 meV per atom above another structure of this formula, one built by analogy with a form of CeHSe, in space group P6_3/mmc. That structure has a formation energy of −1.565 eV per atom and 16.2 Å³ per atom, and is listed with 6 atoms in its primitive cell. On its own mesh of k-points, that structure's gap is 0.2 eV in r²SCAN (a full calculation may find another magnetic order, and a gap that differs by about 1 eV).", "The relaxed crystal is itself among the listed phases, one from Alexandria.", "The magnetic order is undecided, since an order that lay near or below parallel spins in rougher runs has no final run on this structure.", "It has no gap, as the valence and conduction bands overlap, by at least 0.11 eV. DFT can miss strong correlation in the 5f bands of plutonium, so the real states at the Fermi level may be quite different.", "With spin–orbit coupling it has no gap, as the valence and conduction bands, of both spins together, overlap by at least 0.24 eV. Without it there is none, as they overlap by at least 0.11 eV. The two overlaps come from different k-points, so a change in them needn't all be the coupling's.", "Its bands, in r²SCAN, touch or overlap only slightly, and that functional can close a real gap."]}, "run_times": {"relaxation_and_ground_state": ["The learned potential PET-OMat, first guess at the structure, which DFT may not use (3 atoms): 8 s on 4 vCPUs (Intel Xeon).", "r²SCAN single point, 12 runs (spin-polarised): from 10 s (3 atoms, 6×6×6 k-mesh) to 1.8 min (6 atoms, 400 k-points) on 4 vCPUs (Intel Xeon), summing to 9.8 min.", "r²SCAN single point, 4 runs (spin-polarised): from 58 s (12 atoms, 324 k-points, light settings) to 1.7 min (3 atoms, 4,500 k-points) on 16 vCPUs (Intel Xeon), summing to 5.1 min.", "r²SCAN relaxation (3 atoms, 10×10×10 k-mesh, spin-polarised, 6 steps): 1.9 min on 4 vCPUs (Intel Xeon).", "r²SCAN relaxation, 3 runs (spin-polarised): from 44 s (6 atoms, 256 k-points, 5 steps) to 71 s (6 atoms, 400 k-points, 5 steps) on 16 vCPUs (Intel Xeon), summing to 3.0 min.", "r²SCAN single point with band energies, 6 runs (3 atoms, 4,500 k-points, spin-polarised): from 24 s (bands at 8 k-points) to 3.2 min (bands at 1,138 k-points) on 16 vCPUs, summing to 11 min.", "r²SCAN single point with density of states (3 atoms, 15×15×15 k-mesh, spin-polarised): 67 s on 16 vCPUs (Intel Xeon).", "r²SCAN+SOC single point with density of states (3 atoms, 15×15×15 k-mesh): 6.5 min on 16 vCPUs (Intel Xeon).", "r²SCAN+SOC single point with band energies (3 atoms, 15×15×15 k-mesh, bands at 17 k-points): 3.9 min on 16 vCPUs (Intel Xeon).", "Together these used 8.9 vCPU-hours."]}}